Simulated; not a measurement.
{"formula": "CdTiO3", "space_group": "Pmc2_1", "property": "band gap", "method": {"name": "HSE06, without phonons or spin–orbit coupling, but for the values that name the coupling", "program": "dft", "known_error": "In our tests on 25 oxides of early transition metals to which it gave 2 to 4 eV, HSE06 missed the measured gap, mostly an edge of absorption, by 0.4 eV on average, and was usually too wide."}, "notes": ["The remaining notes are on the crystal's structure and ground state.", "A real form can lie above another if it is made at high pressure or temperature. DFT can also misrank two forms, as r²SCAN puts rutile above anatase, and hcp Co above bcc."], "caution": "The crystal's structure or ground state is in some doubt; see the notes after the results.", "values": {"band_gap_eV": 3.97, "gap_type": "direct", "valence_top_at": "Γ", "conduction_bottom_at": "Γ", "least_direct_gap_eV": 3.97, "band_gap_with_spin_orbit_eV": 3.96}, "measured": ["Measured on CdTiO3 (phase not stated): band gap 2.8 eV.", "Measured on TiCdO3 (Pnma): band gap 2.8 eV (powder, diffuse reflectance)."], "structure": {"cell": {"a": 7.612, "b": 5.32, "c": 5.442}, "sites": [["Cd", "2a", 0, 0.2372, 0], ["Cd", "2b", 0.5, 0.2537, 0.0816], ["Ti", "4c", 0.2493, 0.2549, 0.5315], ["O", "2a", 0, 0.3424, 0.5796], ["O", "2b", 0.5, 0.1605, 0.5208], ["O", "4c", 0.2014, 0.0516, 0.2541], ["O", "4c", 0.2971, 0.4505, 0.8487]], "relaxed_in": "r²SCAN", "starting_structure": "a calculated one from the Materials Project"}, "ground_state": {"method": "r²SCAN", "program": "dft", "energy_above_hull_meV_per_atom": 26, "band_gap_eV": 2.83, "magnetic_order": "none"}, "notes_on_the_results": {"notes": ["The gap with spin–orbit coupling is HSE06's, less the 0.01 eV that the coupling takes from the gap in r²SCAN on this structure.", "The remaining notes are on the crystal's structure and ground state.", "The crystal lies 26 meV per atom above another structure of this formula, one from the Materials Project in space group R-3."]}, "run_times": {"this_property": ["HSE06 single point with band energies (20 atoms, 54 k-points, bands at 7 k-points): 54 s on 16 vCPUs (AMD EPYC).", "r²SCAN+SOC single point with band energies (20 atoms, 36 k-points, with a search for the band edges over many further k-points): 73 s on 16 vCPUs (AMD EPYC).", "Together these used 34 vCPU-minutes.", "Of these, the runs added for a study of the band edges with spin–orbit coupling (methods run: r²SCAN+SOC) used 19 vCPU-minutes.", "A calculation may also rest on runs that weren't added for it."]}}